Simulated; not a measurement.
{"formula": "Mn2Pt9Ag", "space_group": "P4/mmm", "property": "electric field gradients and quadrupole couplings", "method": {"name": "r²SCAN", "program": "dft", "known_error": "These runs use the DFT code's usual PAW data, as the ground state did."}, "notes": ["The gradients are for atoms at rest. Vzz is the tensor's principal value of largest size. A coupling is the size of eQVzz/h, for the isotope's tabulated quadrupole moment Q (Stone, IAEA, INDC(NDS)-0833, 2021). A site's number counts its element's sites in the structure's order.", "Spin–orbit coupling is left out, which can move the gradients at and beside Pt. In our tests it moved some heavy elements' by next to nothing, and Bi's in Bi₂Se₃ by over half.", "The gradients are those of the magnetic state, whose order, uneven filling of the orbitals or slight distortion can give a site a gradient or an asymmetry that the structure's symmetry forbids. Where it makes a site's atoms differ, the largest is given. An NQR line leaves out the hyperfine field of that order, which would split it.", "The remaining notes are on the crystal's structure and ground state.", "r²SCAN can give a metal moments that are too large, or that the real one lacks, and can choose the wrong order."], "caution": "Some of these results are doubtful; see the notes after them.", "values": {"sites": {"Mn": {"Vzz_1e21_V_per_m2": -0.35, "asymmetry": 0.0, "isotope": "55Mn", "quadrupole_coupling_size_MHz": 2.81, "highest_NQR_line_MHz": 0.844}, "Pt1": {"Vzz_1e21_V_per_m2": 1.18, "asymmetry": 0.0, "Vzz_axis": "along c"}, "Pt2": {"Vzz_1e21_V_per_m2": -2.88, "asymmetry": 0.92, "Vzz_axis": "at right angles to c"}, "Pt3": {"Vzz_1e21_V_per_m2": -3.9, "asymmetry": 0.0, "Vzz_axis": "along c"}, "Pt4": {"Vzz_1e21_V_per_m2": -3.2, "asymmetry": 0.45, "Vzz_axis": "at right angles to c"}, "Ag": {"Vzz_1e21_V_per_m2": 1.13, "asymmetry": 0.0}}}, "structure": {"cell": {"a": 3.93, "c": 11.798}, "sites": [["Mn", "2g", 0, 0, 0.3341], ["Pt", "1c", 0.5, 0.5, 0], ["Pt", "2e", 0, 0.5, 0.5], ["Pt", "2h", 0.5, 0.5, 0.336], ["Pt", "4i", 0, 0.5, 0.1723], ["Ag", "1a", 0, 0, 0]], "relaxed_in": "r²SCAN", "starting_structure": "a calculated one from the Alexandria database"}, "ground_state": {"method": "r²SCAN", "program": "dft", "energy_above_hull_meV_per_atom": 20, "magnetic_order": "antiferromagnetic"}, "notes_on_the_results": {"notes": ["At Pt2, a coarser mesh of k-points changes the gradient by 5%.", "At Pt4, a coarser mesh of k-points changes the gradient by 9%.", "By Löwdin's projections in the DFT code, Pt2's d orbitals hold 9.01 electrons, and dxy + dx²−y² − (dxz + dyz)/2 − dz² is +0.10, with z along the axis of Vzz; Pt3's d orbitals hold 9.00 electrons, and dxy + dx²−y² − (dxz + dyz)/2 − dz² is +0.09, with z along the axis of Vzz; Pt4's d orbitals hold 9.03 electrons, and dxy + dx²−y² − (dxz + dyz)/2 − dz² is +0.09, with z along the axis of Vzz. These counts move charge from anions to cations, so they compare only between sites with like neighbours, and to about 0.03 electron. A positive imbalance makes Vzz more positive, but uneven p orbitals, which aren't counted, often outweigh it.", "The gradient at Pt1, Pt2, Pt3 and Pt4 is what is left of large parts that cancel.", "At Mn and Ag, a coarser mesh of k-points may change the gradient by up to a quarter, or by 0.04 × 10²¹ V/m² where it is small.", "We haven't compared a gradient at Pt1, Pt2, Pt3 and Pt4 with measurement, so the known error doesn't cover it.", "Where the asymmetry is near 1, Vzz's sign and axis say little."]}, "run_times": {"this_property": ["r²SCAN single point with electric field gradients, 3 runs (24 atoms, 512 k-points, spin-polarised): 2.0 to 7.5 min each on 16 vCPUs (Intel Xeon), summing to 16 min.", "r²SCAN search for the lowest filling of the orbitals with electric field gradients (24 atoms, 512 k-points, spin-polarised): 3.6 min on 16 vCPUs (Intel Xeon).", "r²SCAN single point with electric field gradients on a coarser k-mesh as a check (24 atoms, 324 k-points, spin-polarised): 2.0 min on 16 vCPUs (Intel Xeon).", "r²SCAN single point (24 atoms, 324 k-points, spin-polarised): 2.0 min on 16 vCPUs (Intel Xeon).", "Together these used 6.3 vCPU-hours."]}}